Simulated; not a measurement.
{"formula": "Pb2As2O5", "space_group": "P2_1/c", "property": "lattice thermal conductivity", "of": {"temperature_K": 300}, "method": {"name": "the phonons' Boltzmann equation with three-phonon, four-phonon and isotope scattering, and wave-like tunnelling between branches, on forces from r²SCAN", "program": "The DFT code, phono3py 4.13 and FourPhonon 1.3, with our own scripts for the force constants", "known_error": "In our test of r²SCAN near 300 K on 7 crystals with such strongly damped phonons, it was typically a factor of 1.4 from the measured value, and mostly too low."}, "notes": ["The conductivity is a mean over directions, for the perfect lattice as it is at 0 K, whether or not that survives to this temperature.", "The force constants were fitted to the forces in 70 randomly displaced supercells, with Born charges found by perturbation theory with r²SCAN.", "The strongest bonds set the cubic forces' share, which says little of a loosely held atom.", "The carriers' medians are weighted by the heat that each mode carries, and that of the free path needn't be the product of the other two. These medians follow whichever modes still carry the heat, so more scattering can raise them.", "Branches are counted from the lowest at each wavevector.", "The phonons' mesh has 135 wavevectors, and a listed mode's share of the heat is that of all its equivalent wavevectors together. The modes nearest Γ also stand for the longer waves that the mesh misses, so their shares, and those of the lowest frequencies, depend on the mesh.", "Tunnelling between branches is in the conductivity, and is left out of the shares of the heat and of the medians.", "An element's sites are numbered in the order in which the structure lists them.", "Wavevectors q are in the reciprocal axes of the conventional cell.", "The vibrations are calculated without spin–orbit coupling, which can shift them with such heavy atoms.", "The remaining notes are on the crystal's structure and ground state.", "The gap in r²SCAN is typically 20 to 30% too narrow, by our tests.", "With spin–orbit coupling a gap in r²SCAN is usually too narrow, so it needn't be nearer the real one than the gap without."], "caution": "Some of these results are doubtful; see the notes after them.", "structure": {"cell": {"a": 8.614, "b": 5.729, "c": 13.716, "beta": 109.21}, "sites": [["Pb", "4e", 0.1424, 0.1583, 0.1192], ["Pb", "4e", 0.3476, 0.6591, 0.2979], ["As", "4e", 0.1164, 0.127, 0.3699], ["As", "4e", 0.3858, 0.6296, 0.0638], ["O", "4e", 0.0707, 0.0002, 0.6989], ["O", "4e", 0.1802, 0.61, 0.9665], ["O", "4e", 0.2364, 0.0466, 0.2922], ["O", "4e", 0.3452, 0.6658, 0.647], ["O", "4e", 0.379, 0.1201, 0.6384]], "relaxed_in": "r²SCAN", "starting_structure": "a measured one from the Crystallography Open Database"}, "values": {"conductivity_W_per_m_K": 1.0, "conductivity_by_axis_W_per_m_K": {"a": 0.99, "b": 1.1, "c": 0.94}, "principal_conductivities_W_per_m_K": [0.89, 1.1, 1.1], "isotopically_pure_conductivity_W_per_m_K": 1.0, "conductivity_in_100_nm_grains_W_per_m_K": 0.8, "conductivity_by_axis_within_one_100_nm_grain_W_per_m_K": {"a": 0.79, "b": 0.82, "c": 0.75}, "frequency_below_which_heat_is_carried_in_100_nm_grains_cm-1": {"50%": 27, "90%": 145}, "percent_of_heat_by_the_lowest_three_branches_in_100_nm_grains": 61, "lattice_thermal_diffusivity_mm2_per_s": 0.53, "isochoric_heat_capacity_MJ_per_m3_K": 1.92, "heat_carriers": {"median_free_path_nm": 33, "median_speed_km_per_s": 1.6, "median_lifetime_ps": 19, "percent_of_heat_capacity_that_carries_half_the_heat": 0.37}, "frequency_below_which_heat_is_carried_cm-1": {"50%": 25, "90%": 75}, "percent_of_heat_by_frequency_cm-1": {"0 to 50": 86, "50 to 100": 5, "100 to 150": 2, "150 to 200": 1, "200 to 250": 1, "250 to 300": 0, "over 300": 5}, "percent_of_heat_by_branch": {"1": 32, "2": 25, "3": 12, "4": 8, "5": 5, "6": 1, "7 to 108": 17}, "modes_that_carry_the_most_heat": [{"branch": 4, "at": "q = (0, 0, 1/3)", "equivalent_wavevectors": 2, "frequency_cm-1": 27, "speed_km_per_s": 2.9, "lifetime_ps": 23, "percent_of_heat": 5.1}, {"branch": 1, "at": "q = (0, 1/9, 0)", "equivalent_wavevectors": 2, "frequency_cm-1": 11, "speed_km_per_s": 1.6, "lifetime_ps": 98, "percent_of_heat": 4.8}, {"branch": 1, "at": "q = (1/5, 0, 0)", "equivalent_wavevectors": 2, "frequency_cm-1": 13, "speed_km_per_s": 1.6, "lifetime_ps": 63, "percent_of_heat": 4.1}, {"branch": 2, "at": "q = (0, 1/9, 1/3)", "equivalent_wavevectors": 4, "frequency_cm-1": 19, "speed_km_per_s": 1.7, "lifetime_ps": 31, "percent_of_heat": 3.6}, {"branch": 1, "at": "q = (1/5, 1/9, −1/3)", "equivalent_wavevectors": 4, "frequency_cm-1": 18, "speed_km_per_s": 1.5, "lifetime_ps": 36, "percent_of_heat": 3.2}, {"branch": 2, "at": "q = (1/5, 1/9, 0)", "equivalent_wavevectors": 4, "frequency_cm-1": 19, "speed_km_per_s": 1.8, "lifetime_ps": 27, "percent_of_heat": 3.1}, {"branch": 1, "at": "q = (1/5, 1/9, 0)", "equivalent_wavevectors": 4, "frequency_cm-1": 15, "speed_km_per_s": 1.4, "lifetime_ps": 41, "percent_of_heat": 3.1}, {"branch": 3, "at": "q = (0, 1/9, 0)", "equivalent_wavevectors": 2, "frequency_cm-1": 16, "speed_km_per_s": 2.4, "lifetime_ps": 30, "percent_of_heat": 3.0}], "heat_capacity_weighted_anharmonic_linewidth_percent_of_frequency": 4.1, "cubic_forces_at_classical_thermal_displacements_percent_of_harmonic": 17, "four_phonon_percent_of_heat_carrying_phonons_scattering": 14, "tunnelling_percent_of_conductivity": 24}, "ground_state": {"method": "r²SCAN", "program": "dft", "energy_above_hull_meV_per_atom": 0, "magnetic_order": "none"}, "notes_on_the_results": {"notes": ["The direction of the lowest principal value lies 29° from c.", "The conductivity would be 13% higher without four-phonon scattering, and unchanged in the relaxation-time approximation.", "Our own correction for the longest sound waves, which phono3py's mesh samples poorly, gives 17% of the conductivity.", "The grains' walls are taken to scatter every phonon. The conductivity in grains includes 0.25 W/(m K) of tunnelling, which was calculated again with the walls' scattering added to the modes' widths. The values by axis within one grain include tunnelling.", "Tunnelling isn't calculated again for the mean values without four-phonon scattering and with one isotope of each element, but is held at 0.25 W/(m K).", "By the fitted force constants, the lowest optical mode at Γ is 26 cm⁻¹, moving the atoms mostly along b, with 76% of its kinetic energy on Pb (41% on Pb1 and 35% on Pb2), 12% on As and 12% on O; and the lowest mode of the waves that double the cell, at q = (0, 0, 1/2), is 20 cm⁻¹, moving the atoms mostly along b, with 70% of its kinetic energy on Pb (37% on Pb1 and 33% on Pb2), 18% on As and 12% on O. Under 40 cm⁻¹ the fit can be off by tens of cm⁻¹, and can hide a weak instability. A mode can be low because its atoms are heavy, so these shares needn't show which atom is held most loosely.", "At 300 K its phonons are strongly damped. Heat then also shifts their frequencies, which is left out, and can change the value by a third or more.", "A separate calculation of its harmonic spectrum, by frozen waves, found no imaginary mode at its own wavevectors.", "The remaining notes are on the crystal's structure and ground state.", "The ground state's band edges weren't searched for again with spin–orbit coupling, so its gap with that may be too wide."]}, "run_times": {"this_property": ["Drawing of randomly displaced supercells: 5 s on 4 vCPUs (Intel Xeon).", "r²SCAN single point, 74 runs: from 9 s (108 atoms, 2 k-points) to 2.0 min (180 atoms, 3 k-points) on 16 vCPUs, summing to 50 min.", "r²SCAN DFPT permittivity and Born charges with their ground state (36 atoms, 18 k-points, further k-points of its own for the field's response): 2.3 min on 4 vCPUs (Intel Xeon 6975P-C).", "phono3py and FourPhonon, phonon Boltzmann transport with three-phonon scattering and randomly sampled four-phonon processes, after a fit of force constants to given forces (36 atoms, 135 three-phonon q-points): 11 min on 16 vCPUs (Intel Xeon).", "Together these used 17 vCPU-hours."]}}